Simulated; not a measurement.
{"formula": "MoFeP2", "space_group": "P6_3/mmc", "property": "relaxed structure and formation energy", "method": {"name": "r²SCAN", "program": "dft", "known_error": "On magnetic metals in our tests, it missed measured formation enthalpies by 0.08 eV per atom and volumes by 2% on average. Its competing phases and elements may have used any of our builds. Put on one zero, their energies agreed within 0.13 meV per atom in nine of ten, but about one magnetic run in fifty ended in another state."}, "notes": ["A learned potential took the relaxation's first steps, and DFT finished it. No distortion of lower symmetry was looked for, except any that an order of spins or orbitals brings, so the crystal may be unstable against one.", "The hull is built from a list of measured and predicted phases of these elements, in the same method. Most of those were relaxed by a learned potential and then loosely by DFT, which in a few left the potential's cell as it was.", "In our tests the cohesive energies of 22 transition metals missed by 0.4 eV per atom on average, and a compound carries its elements' errors in proportion.", "The states at the Fermi level are averaged over about 0.1 eV.", "The formation energy is relative to bcc Mo, ferromagnetic bcc Fe and black P (measured enthalpies usually start from red P or else from white P, which lies higher).", "Our list of phases has no other structure of this formula, so none was compared.", "r²SCAN puts the magnetic metals Cr, Fe and Co too low in energy beside many of their compounds, so one that has been made can seem unstable, most of all where that element is among its competing phases. In our tests, the formation energies of CoSb, Co₂P, Zr₂Co, HfCo₂, FeGe, FeSi and Cr₃Si lay about 0.1 to 0.2 eV per atom above measured ones, but those of Pt's alloys with Cr or Fe (CrPt₃, FePt, FePt₃ and Fe₃Pt) lay about as far below.", "r²SCAN can give a metal moments that are too large, or that the real one lacks, and can choose the wrong order."], "structure": {"cell": {"a": 3.24, "c": 11.803}, "sites": [["Mo", "2b", 0, 0, 0.25], ["Fe", "2a", 0, 0, 0], ["P", "4f", "1/3", "2/3", 0.1164]], "relaxed_in": "r²SCAN", "before_relaxation": {"source": "a calculated one from the Alexandria database", "space_group": "P6_3/mmc", "cell": {"a": 3.274, "c": 11.385}, "sites": [["Mo", "2b", 0, 0, 0.25], ["Fe", "2a", 0, 0, 0], ["P", "4f", "1/3", "2/3", 0.1097]]}}, "values": {"formation_energy_eV_per_atom": -0.536, "energy_above_hull_meV_per_atom": 43, "cohesive_energy_eV_per_atom": 4.8, "band_gap_eV": 0.0, "states_at_fermi_level_per_eV_per_atom": 0.32, "unenhanced_sommerfeld_coefficient_mJ_per_K2_per_mol_of_atoms": 0.76, "density_g_per_cm3": 6.62, "volume_Å3_per_atom": 13.41, "magnetic_order": "antiferromagnetic", "kind_of_order_is_decided_in_this_method": true, "net_moment_μB_per_formula_unit": 0.0, "dimensions_of_bonding": 3, "is_polar": false, "nearest_neighbours_Å": {"Fe–P": 2.32, "Mo–P": 2.45}, "neighbours": {"Mo": "6 P at 2.45 Å, 2 Fe at 2.95 Å and 6 Mo at 3.24 Å [MoP₆ trigonal prism]", "Fe": "6 P at 2.32 Å and 2 Mo at 2.95 Å [FeP₆ octahedron]", "P": "3 Fe at 2.32 Å and 3 Mo at 2.45 Å"}, "shortest_distances_of_other_pairs_Å": {"Fe–Fe": 3.24}, "lowest_mixture_of_other_formulas": [{"formula": "FeP", "space_group": "Pnma", "share_of_atoms": 0.5, "formation_energy_eV_per_atom": -0.45, "structure_is_from": "the Materials Project"}, {"formula": "MoP", "space_group": "P-6m2", "share_of_atoms": 0.5, "formation_energy_eV_per_atom": -0.709, "structure_is_from": "the Materials Project"}], "energy_above_that_mixture_meV_per_atom": 43}, "notes_on_the_results": {"notes": ["Through its 6 P, Mo shares faces with 2 Fe, edges with 6 Mo, and corners with 12 Fe. Through its 6 P, Fe shares faces with 2 Mo, edges with 6 Fe, and corners with 12 Mo.", "The relaxed crystal is itself among the listed phases, one built by analogy with a form of MoNiP₂."]}, "run_times": {"relaxation_and_ground_state": ["The learned potential PET-OMat, first guess at the structure, which DFT may not use (8 atoms): 9 s on 4 vCPUs (AMD EPYC).", "r²SCAN single point, 8 runs: from 6 s (8 atoms, 98 k-points, spin-polarised) to 26 s (16 atoms, 288 k-points, spin-polarised, light settings) on 4 vCPUs (AMD EPYC), summing to 1.7 min.", "r²SCAN single point, 11 runs (spin-polarised): from 9 s (8 atoms, 1,125 k-points) to 52 s (32 atoms, 144 k-points, light settings) on 16 vCPUs (AMD EPYC), summing to 4.0 min.", "r²SCAN relaxation, 3 runs (spin-polarised): from 11 s (8 atoms, 576 k-points, 6 steps) to 27 s (16 atoms, 180 k-points, 7 steps) on 16 vCPUs (AMD EPYC), summing to 50 s.", "r²SCAN relaxation (8 atoms, 576 k-points, 6 steps): 18 s on 4 vCPUs (AMD EPYC).", "r²SCAN single point with band energies (8 atoms, 1,125 k-points, bands at 252 k-points, spin-polarised): 16 s on 16 vCPUs (AMD EPYC).", "Together these used 91 vCPU-minutes."]}}